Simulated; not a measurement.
{"formula": "ScCoCuIn", "space_group": "F-43m", "property": "magnetic ground state among collinear orders", "method": {"name": "r²SCAN", "program": "dft", "known_error": "On metals of V to Ni other than oxides and halides in our tests, it told rightly whether a magnet has a net moment or is an antiferromagnet in 82 of 96, made strong magnets' net moments 14% too large on average, and gave moments to 13 of 22 that have no magnetic order. Its competing phases and elements may have used any of our builds. Put on one zero, their energies agreed within 0.13 meV per atom in nine of ten, but about one magnetic run in fifty ended in another state."}, "notes": ["The moments are spins alone, and a site's is that within a sphere whose radius is about 0.4 of its atom's shortest bond.", "r²SCAN puts the magnetic metals Cr, Fe and Co too low in energy beside many of their compounds, so one that has been made can seem unstable, most of all where that element is among its competing phases.", "Plain r²SCAN's moments in the antiferromagnetic metals that we tested were about right where the measured ones are large, but 1 to 2 μB too high where those are about 2 μB or less. Plain r²SCAN also gives moments, small or large, to many metals that have no magnetic order."], "caution": "Some of these results are doubtful; see the notes after them.", "structure": {"cell": {"a": 6.35}, "sites": [["Sc", "4a", 0, 0, 0], ["Co", "4c", 0.25, 0.25, 0.25], ["Cu", "4d", 0.75, 0.75, 0.75], ["In", "4b", 0.5, 0.5, 0.5]], "relaxed_in": "r²SCAN", "starting_structure": "a calculated one from the Open Quantum Materials Database"}, "values": {"magnetic_order": "antiferromagnetic", "kind_of_order_is_decided_in_this_method": true, "net_moment_μB_per_formula_unit": 0.0, "site_moments_μB": {"Co": [1.71, -1.71]}, "list_of_orders": [{"order": "the ground state's order (spins opposed in 2/3 of the Co–Co pairs at 4.49 Å and none at 6.35 Å)", "energy_meV_per_magnetic_atom": -27}, {"order": "spins opposed in 2/3 of the Co–Co pairs at 4.49 Å and 1/3 at 6.35 Å", "energy_meV_per_magnetic_atom": -26}, {"order": "spins opposed in half of the Co–Co pairs at 4.49 Å and all at 6.35 Å", "energy_meV_per_magnetic_atom": -1.0}, {"order": "parallel spins", "energy_meV_per_magnetic_atom": 0}]}, "ground_state": {"method": "r²SCAN", "program": "dft", "energy_above_hull_meV_per_atom": 46}, "notes_on_the_results": {"notes": ["By their coarse meshes of k-points, the list's energies can be several meV off.", "Spins are opposed in 2/3 of the Co–Co pairs at 4.49 Å and in none at 6.35 Å. The spins form alternating (100) layers, 3.2 Å apart.", "This is the lowest state found from five collinear starts. The list's distances and energies, per Co, are from rougher runs with fewer k-points, on the structure relaxed from parallel spins. With the full k-points, and relaxed only where that promised a gain, this state lies 21 meV per Co below parallel spins. Relaxing this order promised next to no gain, so its structure is the one to which the parallel start relaxed. The list leaves out the state without moments, which lies at +466."]}}